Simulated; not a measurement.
{"formula": "YAgSe2", "space_group": "P2_12_12_1", "property": "point defect", "of": {"defect": "Sr on Ag's site"}, "method": {"name": "r²SCAN supercell at one k-point, searched from several starting structures in PBEsol, corrected for its size, and set against HSE06's band edges", "program": "VASP 6.6.1, with our DFT code for the band edges and the permittivity, and pydefect 0.10.1 for the correction"}, "notes": ["Charges from +1 to −1 were calculated, in a supercell of 64 atoms whose images lie 10.9 Å apart. There, at one mean-value k-point, away from Γ, VASP relaxed eleven defect structures with PBEsol, and then, with r²SCAN, the best at each charge that the defect held. A relaxation stops, often at its first step in the second functional, once it is predicted to gain under 4 meV more in the first or 8 meV in the second, and that gain is counted. One that runs out of steps may have up to 50 meV left. The size correction (after Kumagai and Oba) uses a static permittivity of 14.6 to 17.3 by axis.", "Only the nearest neighbours are listed, so longer bonds may be left out.", "The remaining notes are on the crystal's structure and ground state.", "A real form can lie above another if it is made at high pressure or temperature. DFT can also misrank two forms, as r²SCAN puts rutile above anatase, and hcp Co above bcc.", "r²SCAN puts Cu's and Ag's filled d levels too high, so such a compound's gap is typically 0.6 to 1.1 eV too narrow, and can close."], "caution": "Some of these results are doubtful; see the notes after them.", "values": {"host_band_gap_eV": 2.06, "stable_charges": [1, 0], "transition_levels": [{"charges": "+1/0", "above_valence_band_eV": 2.0, "below_conduction_band_eV": 0.05, "kind": "shallow donor"}], "formation_energy_with_fermi_level_at_valence_band_top_eV": {"+1": 0.45, "0": 2.46}, "formation_energy_with_fermi_level_in_mid_gap_eV": 1.48, "growth_for_these_energies": {"favours_the_defect": "most", "chemical_potentials_from_elements_at_0_K_eV": {"Sr": -4.51, "Ag": 0.0}, "in_equilibrium_with": ["elemental Ag", "solid SrY₂Se₄ from the Materials Project"]}}, "structure": {"cell": {"a": 4.243, "b": 6.821, "c": 13.787}, "sites": [["Ag", "4a", 0.005, 0.2051, 0.3743], ["Y", "4a", 0.2302, 0.7055, 0.3725], ["Se", "4a", 0.2305, 0.5905, 0.7262], ["Se", "4a", 0.2349, 0.991, 0.5258]], "relaxed_in": "r²SCAN", "starting_structure": "a calculated one from the Materials Project"}, "ground_state": {"method": "r²SCAN", "program": "our DFT code", "energy_above_hull_meV_per_atom": 10, "magnetic_order": "none"}, "notes_on_the_results": {"notes": ["Aligned by the mean electrostatic potential, HSE06's valence-band top lies 0.33 eV below r²SCAN's, and its conduction-band bottom 0.16 eV above r²SCAN's, whose gap is 1.57 eV with the supercell's settings. Unless it is said below, a deep level stays put while those edges move, so its depth changes by that edge's shift.", "The level (+1/0) is shallow: no deeper state of its electron was found by a search that began in PBEsol, and a hydrogen-like model with a calculated band mass of 0.96 free-electron masses binds it by roughly 0.05 eV.", "At a charge of +1, it has 6 Se at 2.82 to 3.40 Å, where Ag had 4 Se at 2.71 to 2.74 Å, and lies 0.9 Å off the site.", "At a charge of −1 the extra electrons spread widely from each of the search's usual starting structures that settled in PBEsol, whose conduction band lies too low. So four distorted starting structures were relaxed again at a k-point where that band lies 0.08 eV higher. None gave a settled structure with those electrons localised in the gap. A DX centre isn't ruled out.", "The remaining notes are on the crystal's structure and ground state.", "The crystal lies 10 meV per atom above another structure of this formula, one built by analogy with a form of YAgTe₂, in space group P-42_1m."], "on_the_method": {"known_error": "Twenty donors' levels were 0.15 eV from measured ones on average, but the seven deeper than 0.1 eV were 0.4 off and the worst 1.4; formation energies were 0.5 eV off for Schottky and Frenkel pairs, nearly all in halides, and a like calculation of neutral oxygen vacancies was 0.8 eV off."}}, "run_times": {"this_property": ["Our DFT code, r²SCAN single point (16 atoms, 24 k-points): 18 s on 4 vCPUs (AMD EPYC).", "Our DFT code, HSE06 single point with band energies (16 atoms, 24 k-points, bands at 2 k-points): 3.4 min on 16 vCPUs (AMD EPYC).", "Our DFT code, r²SCAN single point with band energies (16 atoms, 64 k-points, bands at 4 k-points): 32 s on 4 vCPUs (AMD EPYC).", "Our DFT code, r²SCAN DFPT Γ-point phonons, permittivity and Born charges with their ground state (16 atoms, 48 k-points, further k-points of its own for the field's response): 3.0 min on 16 vCPUs (AMD EPYC).", "pydefect, finite-size charge corrections, 9 runs: 2 to 3 s each on 4 vCPUs (AMD EPYC), summing to 20 s.", "Its runs, timed or not, include those on the perfect crystal, and any on an element, but not those behind its hull of competing phases."]}}